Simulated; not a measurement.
{"formula": "Ca4S3Cl2", "space_group": "C2/m", "property": "refractive index and optical absorption", "method": {"name": "r²SCAN+rVV10 by independent particles, moved to HSE06's gap, without excitons, local fields, phonons or spin–orbit coupling", "program": "dft", "known_error": "In our tests on 54 crystals with direct gaps over 1.2 eV, it missed the refractive index measured below the gap by 3% on average, while Abbe numbers were about a quarter too high, and absorption near the edge was often only half the measured."}, "notes": ["Coordinates of k are in the reciprocal axes of the conventional cell.", "The remaining notes are on the crystal's structure and ground state.", "The gap in r²SCAN+rVV10 is typically 20 to 30% too narrow, by our tests."], "structure": {"cell": {"a": 13.393, "b": 3.996, "c": 10.035, "beta": 121.57}, "sites": [["Ca", "4i", 0.2164, 0, 0.2911], ["Ca", "4i", 0.4005, 0, 0.1012], ["S", "2a", 0, 0, 0], ["S", "4i", 0.1954, 0, 0.8038], ["Cl", "4i", 0.3816, 0, 0.6134]], "relaxed_in": "r²SCAN+rVV10", "starting_structure": "a calculated one from the Alexandria database"}, "values": {"refractive_index_at_long_wavelengths": 1.93, "electronic_permittivity": 3.74, "refractive_index_at_589_nm": 1.99, "refractive_index_at_589_nm_by_polarisation": {"at 55° from c": 1.95, "at 24° from a": 2.0, "along b": 2.01}, "birefringence_at_long_wavelengths": 0.055, "birefringence_at_589_nm": 0.066, "abbe_number": 24, "onset_of_direct_absorption_at_1_per_μm_eV": 4.44, "onset_above_band_gap_eV": 0.4, "onset_of_direct_absorption_at_10_per_μm_eV": 4.77, "direct_absorption_at_589_nm_per_μm": 0, "efficiency_of_an_ideal_solar_cell_0.5_μm_thick_by_direct_absorption_percent": 0.0}, "ground_state": {"method": "r²SCAN+rVV10", "program": "dft", "energy_above_hull_meV_per_atom": 54, "magnetic_order": "none"}, "notes_on_the_results": {"notes": ["Every transition is moved up by 0.72 eV, which makes the least direct gap 4.29 eV, as in HSE06. The band gap in HSE06 is 4.04 eV, and without phonons nothing is absorbed between the two.", "The transition across r²SCAN+rVV10's least direct gap, at the zone-boundary point k = (1, 0, 0), is forbidden or nearly so: its Kane energy 2|p|²/m is under 0.01 eV. The first transition at that point whose mean Kane energy is 1 eV or more lies 0.23 eV higher.", "Some polarisation reaches 1 per μm at 4.41 eV, and at 5.01 eV all of them do, a spread of 0.60 eV. The first polarisation lies along b and the last at 52° from c, 90° apart.", "Up to 11 eV, the mean ε₂, smoothed by 0.1 eV, has a peak of 5.4 at 8.7 eV.", "The onsets share the error of HSE06's gap. In our tests on crystals other than halides to which it gave 4 to 6 eV, HSE06 missed 14 measured band gaps by 0.4 eV on average, nearly always too narrow, and 28 edges of absorption by as much, either way."]}, "run_times": {"this_property": ["HSE06 single point with band energies (9 atoms, 30 k-points, bands at 4 k-points): 11 s on 16 vCPUs (Intel Xeon).", "r²SCAN+rVV10 single point with independent-particle optics (9 atoms, 108 k-points, 98 bands, k·p interpolation between the k-points): 40 s on 4 vCPUs (Intel Xeon).", "r²SCAN+rVV10 single point with independent-particle optics (9 atoms, 108 k-points, 1 k-point for the optics, 42 empty bands): 22 s on 4 vCPUs (Intel Xeon).", "Together these used 7.1 vCPU-minutes."]}}